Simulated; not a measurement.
{"formula": "MgRh4Zn5", "space_group": "C2/m", "property": "optical response and colour of a metal", "method": {"name": "r²SCAN", "program": "dft", "known_error": "In our tests on 21 metals, its reflectance near 633 nm missed the measured one by 4 percentage points in the median, but by 19 to 28 in copper, TiN and AuAl₂, and in an earlier test by 38 in VN."}, "notes": ["The spectrum is that of independent particles, without local fields or spin–orbit coupling. The free electrons' damping isn't calculated, but taken as 0.1 eV. The transitions between bands are smeared by 0.1 eV, and their lifetimes, which would smooth peaks and dips, are left out.", "A reflectance is a flat surface's at normal incidence, and the colour is that of its mirror reflection in daylight. They and ε are means over polarisations. The film is free-standing and has that mean ε, and the sunlight is AM1.5G. The sphere is far smaller than the wavelength, and a value for a range is a mean over photon energy.", "The lowest plasmon is taken as the first energy at which ε₁ rises through zero with an ε₂ under 2, or under 5 if that zero is sharp. The strongest peak of energy loss can lie far higher. Over 8 eV ε₁ often grazes zero, so the plasmon can be many eV wide, and another zero could have counted. Its energy hasn't been tested against measurement."], "values": {"unscreened_plasma_energy_of_free_electrons_eV": 4.6, "least_unscreened_plasma_energy_over_polarisations_eV": 4.05, "polarisation_of_plasmon_and_onset": "in the direction in which the crystal conducts best", "lowest_plasmon_eV": 13.39, "interband_onset_eV": null, "reflectance_percent": {"450 nm": 53, "550 nm": 59, "633 nm": 59, "650 nm": 59}, "permittivity_at_633_nm": {"ε1": -4.2, "ε2": 23}, "interband_ε2": {"0.5 eV": 32, "0.75 eV": 30, "1 eV": 32, "1.25 eV": 29, "1.5 eV": 26, "2 eV": 22, "3 eV": 9.4, "5 eV": 9.4}, "plasmonic_quality_−ε1/ε2_at_633_nm": 0.18, "colour_CIELAB": {"L*": 81, "a*": -1, "b*": 6, "C*": 6}, "sunlight_absorbed_by_an_opaque_piece_percent": 41, "daylight_through_a_10_nm_film_percent": 24, "width_of_hyperbolic_range_eV": 0.0, "absorption_of_a_small_sphere_in_water_um2_per_um3": {"400 to 700 nm": 19, "700 to 1350 nm": 5.1}, "mean_interband_ε2_from_800_to_2500_nm": 29}, "structure": {"cell": {"a": 12.888, "b": 4.236, "c": 5.217, "beta": 106.73}, "sites": [["Mg", "2a", 0, 0, 0], ["Rh", "4i", 0.2024, 0, 0.3061], ["Rh", "4i", 0.4038, 0, 0.1356], ["Zn", "2c", 0, 0, 0.5], ["Zn", "4i", 0.2054, 0, 0.8109], ["Zn", "4i", 0.3953, 0, 0.6255]], "relaxed_in": "r²SCAN", "starting_structure": "a calculated one from the Alexandria database"}, "ground_state": {"method": "r²SCAN", "program": "dft", "energy_above_hull_meV_per_atom": 18, "magnetic_order": "none"}, "notes_on_the_results": {"notes": ["The free electrons' plasma energy is 4.60 eV (5.0 along b, 4.7 perpendicular to the bc plane and 4.1 along c). The plasmon is given for light polarised in the direction in which the crystal conducts best. That polarisation's ε₁ first rises through zero at 1.22 eV, but with an ε₂ of 27 that is too damped to count as a plasmon. The lowest zero that is sharp, or has little loss, is the plasmon at 13.39 eV.", "Up to 8 eV, the mean ε₂ of the transitions between bands has a local peak of 9.4 at 5.0 eV. For light polarised in the direction in which the crystal conducts best, the ε₂ of the transitions between bands is already over 1 at 0.3 eV, the lowest energy that is looked at, so no onset is given. A clear window, in which it stays under 1 just above the plasmon, is looked for only where the plasmon lies under 5 eV.", "At 633 nm, depending on the polarisation, the reflectance runs from 58 to 62%, a contrast of 4 points.", "The absorption of a small sphere of it in water has no strong, clear peak between 0.5 and 5 eV, but rises to 47 μm² per μm³ by 5 eV. The sphere's plasmon needs ε₁ near −3.5 and a small ε₂.", "From 0.69 eV to 1.60 eV, ε₁ is negative for one polarisation and positive for another, and that is the widest of several such stretches. But to count as hyperbolic it has to be larger in size than ε₂ in both, and no such range is 0.05 eV wide. Within that stretch it comes nearest at 0.84 eV, where ε is −11 + 33i nearly perpendicular to the bc plane and 3.8 + 42i at 6° from c."]}, "run_times": {"this_property": ["r²SCAN single point with independent-particle optics (10 atoms, 420 k-points, 210-point k-mesh for the optics, 134 bands, k·p interpolation between the k-points): 2.4 min on 4 vCPUs (AMD EPYC)."]}}